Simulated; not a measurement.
{"formula": "UFe4P12", "space_group": "Im-3", "property": "infrared spectrum", "method": {"name": "r²SCAN, from the harmonic vibrations at Γ and the Born charges, with those charges from Berry phases, and with the electronic permittivity in PBEsol+U (U = 3.5 eV on Fe and 4 eV on uranium)", "program": "dft", "known_error": "In our tests of r²SCAN on 200 measured infrared and Raman lines of 41 crystals, half of the frequencies were within 1.6% and nine in ten within 7%, soft ones worst, but no intensity was compared with a measurement; none of those tests was on a magnet."}, "notes": ["By symmetry, the optical modes are 2Ag + 2Eg + 4Tg, seen in Raman spectra alone; 8Tu, seen in infrared spectra alone; and 2Au + 2Eu, seen in neither.", "Only a few kinds of bond are examined in naming a mode's motion, so it may also stretch others.", "The magnetic order has less symmetry than the atoms, and the modes are averaged over its domains, so any splitting that it causes is left out.", "The lines are at their harmonic, transverse frequencies. Stability away from Γ wasn't calculated. Intensities are areas, averaged over directions and for a mole of the formula as it's written. A relative one has the largest as 100, and is null where symmetry forbids the line. Only the main shares of the kinetic energy are given.", "The values leave out spin–orbit coupling.", "The remaining notes are on the crystal's structure and ground state.", "A partly filled 5f shell has several states in r²SCAN, and a calculation can end in one that is up to 0.1 eV per atom above the lowest, with another gap and another ranking of the magnetic orders.", "The ground state's moments on uranium are the spins alone, without the orbital moments that spin–orbit coupling brings. The real moments on uranium, and their order, may be quite different, or they may vanish.", "r²SCAN can choose the wrong magnetic order, or give one to a crystal that really has none."], "caution": "The crystal's structure or ground state is in some doubt; see the notes after the results.", "structure": {"cell": {"a": 7.746}, "sites": [["U", "2a", 0, 0, 0], ["Fe", "8c", 0.25, 0.25, 0.25], ["P", "24g", 0, 0.1511, 0.35]], "relaxed_in": "r²SCAN", "starting_structure": "a calculated one from the Materials Project"}, "values": {"infrared_active_lines": 8, "strongest_line_cm-1": 397, "its_intensity_km_per_mol": 9352, "total_intensity_km_per_mol": 16843, "highest_polar_longitudinal_frequency_cm-1": 454, "lines": [{"frequency_cm-1": 95, "symmetry": "Tu", "relative_intensity": 6, "raman_active": false, "kinetic_energy": "U 70%, P 18%"}, {"frequency_cm-1": 226, "symmetry": "Tu", "relative_intensity": 0, "raman_active": false, "kinetic_energy": "P 89%"}, {"frequency_cm-1": 243, "symmetry": "Au", "relative_intensity": null, "raman_active": false, "kinetic_energy": "Fe 74%, P 26%"}, {"frequency_cm-1": 272, "symmetry": "Tu", "relative_intensity": 10, "raman_active": false, "kinetic_energy": "P 58%, Fe 42%"}, {"frequency_cm-1": 274, "symmetry": "Tg", "relative_intensity": null, "raman_active": true, "kinetic_energy": "P 100%"}, {"frequency_cm-1": 280, "symmetry": "Eu", "relative_intensity": null, "raman_active": false, "kinetic_energy": "Fe 70%, P 30%"}, {"frequency_cm-1": 300, "symmetry": "Tg", "relative_intensity": null, "raman_active": true, "kinetic_energy": "P 100%"}, {"frequency_cm-1": 313, "symmetry": "Tu", "relative_intensity": 22, "raman_active": false, "kinetic_energy": "Fe 64%, P 36%"}, {"frequency_cm-1": 340, "symmetry": "Eg", "relative_intensity": null, "raman_active": true, "kinetic_energy": "P 100%", "motion": "stretches P–P"}, {"frequency_cm-1": 342, "symmetry": "Tu", "relative_intensity": 26, "raman_active": false, "kinetic_energy": "Fe 50%, P 50%", "motion": "stretches Fe–P"}, {"frequency_cm-1": 357, "symmetry": "Tg", "relative_intensity": null, "raman_active": true, "kinetic_energy": "P 100%", "motion": "stretches Fe–P"}, {"frequency_cm-1": 365, "symmetry": "Ag", "relative_intensity": null, "raman_active": true, "kinetic_energy": "P 100%", "motion": "stretches P–P"}, {"frequency_cm-1": 389, "symmetry": "Au", "relative_intensity": null, "raman_active": false, "kinetic_energy": "P 74%, Fe 26%", "motion": "stretches Fe–P"}, {"frequency_cm-1": 397, "symmetry": "Tu", "relative_intensity": 100, "raman_active": false, "kinetic_energy": "P 60%, Fe 40%", "motion": "stretches Fe–P"}, {"frequency_cm-1": 404, "symmetry": "Eg", "relative_intensity": null, "raman_active": true, "kinetic_energy": "P 100%", "motion": "stretches P–P"}, {"frequency_cm-1": 407, "symmetry": "Tu", "relative_intensity": 3, "raman_active": false, "kinetic_energy": "P 72%, Fe 27%", "motion": "stretches P–P"}, {"frequency_cm-1": 407, "symmetry": "Tg", "relative_intensity": null, "raman_active": true, "kinetic_energy": "P 100%", "motion": "stretches Fe–P"}, {"frequency_cm-1": 408, "symmetry": "Ag", "relative_intensity": null, "raman_active": true, "kinetic_energy": "P 100%", "motion": "stretches P–P"}, {"frequency_cm-1": 410, "symmetry": "Eu", "relative_intensity": null, "raman_active": false, "kinetic_energy": "P 70%, Fe 30%", "motion": "stretches Fe–P"}, {"frequency_cm-1": 414, "symmetry": "Tu", "relative_intensity": 14, "raman_active": false, "kinetic_energy": "P 73%, Fe 27%", "motion": "stretches Fe–P and P–P"}]}, "ground_state": {"method": "r²SCAN", "program": "dft", "energy_above_hull_meV_per_atom": 0, "magnetic_order": "ferromagnetic", "kind_of_order_is_decided_in_this_method": false}, "notes_on_the_results": {"notes": ["HSE06 gave no electronic permittivity. The response to a field didn't converge with the k-points of our usual mesh, and no finer one was run. So PBEsol stood in for HSE06, with a U of 3.5 eV on Fe and 4 eV on uranium. In our tests PBEsol+U's value was 8 to 34% above HSE06's in seven magnets, and 81% in one with a narrow gap, so it doesn't compare well with another crystal's in HSE06.", "The Born charges, as means over directions and each element's atoms, are 5.16 for U, −7.42 for Fe and 2.04 for P. A line's dipole needn't follow from the mean Born charges, since their principal values run from 1.50 to 2.36 for P. A flat surface's strongest phonon polariton, at which the permittivity is −1, lies at 451 cm⁻¹.", "The remaining notes are on the crystal's structure and ground state.", "In r²SCAN, a gap as narrow as this crystal's is often half the real one, or less."]}, "run_times": {"this_property": ["r²SCAN finite-difference Γ-point phonons with their ground state (17 atoms, 180 k-points, spin-polarised): 35 min on 16 vCPUs (Intel Xeon).", "r²SCAN single point with Berry-phase polarisation, 29 runs (17 atoms, 6×6×6 k-mesh, spin-polarised): 91 s to 8.7 min each on 16 vCPUs, summing to 2.7 h.", "HSE06 single point (17 atoms, 32 k-points, spin-polarised): 4.4 min on 16 vCPUs (Intel Xeon).", "HSE06 DFPT permittivity and Born charges with their ground state (17 atoms, 32 k-points, spin-polarised): 27 min on 32 vCPUs (AMD EPYC).", "PBEsol+U single point, 4 runs (spin-polarised): from 28 s (34 atoms, 30 k-points) to 57 s (34 atoms, 96 k-points) on 16 vCPUs, summing to 2.5 min.", "PBEsol+U search for the lowest filling of the orbitals (34 atoms, 9 k-points, spin-polarised, light settings): 3.5 min on 4 vCPUs (AMD EPYC).", "PBEsol+U single point with band energies, 3 runs (17 atoms, 180 k-points, spin-polarised): from 26 s (bands at 34 k-points) to 49 s (bands at 173 k-points) on 16 vCPUs (Intel Xeon), summing to 1.7 min.", "PBEsol+U DFPT permittivity and Born charges with their ground state (17 atoms, 180 k-points, 12×12×12 k-mesh for the field's response in a reduced basis, spin-polarised): 7.9 min on 32 vCPUs (Intel Xeon).", "Together these used 73 vCPU-hours."]}}